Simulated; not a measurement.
{"series": "Capture at the levels of Ba_Hf–Si_Hf in monoclinic HfO₂", "what_changes": "the charge", "about": "These values are gathered from the members' own records, and the series may have further members that aren't given here. A pair of members is compared in the methods that have both. The methods disagree on it if two put it in opposite orders, each by more than any stated margin, and it's otherwise too close to tell if one is within that margin. Signs are counted likewise. A percentage is null where the mean size is within the margin. Agreement between methods doesn't show that they're right.", "quantities": [{"quantity": "the level above the valence band, in eV", "methods_and_checks": ["DFT, in supercells of 120 to 224 sites, with the screened hybrid HSE06, r²SCAN with 1/ε∞ of exact exchange (DD-r²SCAN), the middle-range hybrid HISS and plain r²SCAN. Each has its own band edges and its own curves, along the line between the two charges' minima. A small v is a vacancy. HSE06's levels passed their lab check, missing 55 measured ones, mostly in Si, Ge and GaN, by 0.13 eV on average (10% of the gap), while HISS's and r²SCAN's failed it. HSE06's differences within a host missed by 0.14 eV, nearly their own mean size, its only three in oxides were about 0.4 eV too shallow, and no gate oxide or silicon nitride was checked."], "members": [{"member": "(+1/0)", "HSE06": 0.72, "DD-r²SCAN": 1.19, "HISS": 1.2, "r²SCAN": 0.13}, {"member": "(0/-1)", "note": "-1 is never the stable charge. Its own record has further notes.", "HSE06": 1.98, "DD-r²SCAN": 2.28, "HISS": 2.61}, {"member": "(-1/-2)", "note": "-1 is never the stable charge.", "HSE06": 1.86, "DD-r²SCAN": 2.33, "HISS": 2.31, "r²SCAN": 1.23}]}, {"quantity": "the mean of the two charges' relaxation energies, in eV", "methods_and_checks": ["DFT, in supercells of 120 to 224 sites, with the screened hybrid HSE06, r²SCAN with 1/ε∞ of exact exchange (DD-r²SCAN), the middle-range hybrid HISS and plain r²SCAN. Each has its own band edges and its own curves, along the line between the two charges' minima. A small v is a vacancy. These missed their lab check: 20 in HSE06, mostly in GaN, were too large by 0.17 eV on average (53% of their mean), as an offset and not a factor, though changes within a host were good to 28%."], "members": [{"member": "(+1/0)", "note": "HSE06's, DD-r²SCAN's and r²SCAN's rest on an extended curve.", "HSE06": 1.23, "DD-r²SCAN": 1.32, "HISS": 1.39, "r²SCAN": 0.93}, {"member": "(0/-1)", "note": "-1 is never the stable charge. Its own record has further notes. HSE06's, HISS's and r²SCAN's rest on an extended curve. In r²SCAN the relaxation energy of Ba_Hf–Si_Hf(0) is from a calculated point that the curves leave out, where the carrier has partly spread.", "HSE06": 3.22, "DD-r²SCAN": 3.34, "HISS": 3.72}, {"member": "(-1/-2)", "note": "-1 is never the stable charge. r²SCAN's rests on an extended curve.", "HSE06": 1.51, "DD-r²SCAN": 1.58, "HISS": 1.68, "r²SCAN": 1.3}]}, {"quantity": "the classical barrier to capturing an electron, in eV, where the level is in the gap and the curves give one under 2.5", "methods_and_checks": ["DFT, in supercells of 120 to 224 sites, with the screened hybrid HSE06, r²SCAN with 1/ε∞ of exact exchange (DD-r²SCAN), the middle-range hybrid HISS and plain r²SCAN. Each has its own band edges and its own curves, along the line between the two charges' minima. A small v is a vacancy. These missed their lab check: half of 16 in HSE06 were 0.12 to 2.3 eV where the measured activation energy is under 0.09, so a high one doesn't show that the real capture is slow."], "members": [{"member": "(+1/0)", "note": "HSE06's rests on an extended curve."}, {"member": "(0/-1)", "note": "-1 is never the stable charge. Its own record has further notes. HSE06's and HISS's rest on an extended curve.", "HSE06": 0.01, "DD-r²SCAN": 0.0, "HISS": 0.01}, {"member": "(-1/-2)", "note": "-1 is never the stable charge."}]}, {"quantity": "the classical barrier to capturing a hole, in eV, where the level is in the gap and the curves give one under 2.5", "methods_and_checks": ["DFT, in supercells of 120 to 224 sites, with the screened hybrid HSE06, r²SCAN with 1/ε∞ of exact exchange (DD-r²SCAN), the middle-range hybrid HISS and plain r²SCAN. Each has its own band edges and its own curves, along the line between the two charges' minima. A small v is a vacancy. These missed their lab check: half of 16 in HSE06 were 0.12 to 2.3 eV where the measured activation energy is under 0.09, so a high one doesn't show that the real capture is slow."], "members": [{"member": "(+1/0)", "note": "HSE06's, DD-r²SCAN's and r²SCAN's rest on an extended curve.", "HSE06": 0.04, "DD-r²SCAN": 0.0, "HISS": 0.0}, {"member": "(0/-1)", "note": "-1 is never the stable charge. Its own record has further notes.", "HSE06": 0.05, "DD-r²SCAN": 0.02, "HISS": 0.03}, {"member": "(-1/-2)", "note": "-1 is never the stable charge. HSE06's, DD-r²SCAN's and r²SCAN's rest on an extended curve.", "HSE06": 0.08, "r²SCAN": 0.0}]}]}